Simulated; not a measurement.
{"formula": "K2UZrO6", "space_group": "Fm-3m", "property": "electric field gradients and quadrupole couplings", "method": {"name": "r²SCAN", "program": "dft", "known_error": "In our tests on 74 crystals, 83 quadrupole couplings of various elements lay typically 10% from the measured ones, and within 25% four times in five, though small ones can be far off."}, "notes": ["The gradients are for atoms at rest. Vzz is the tensor's principal value of largest size. A coupling is the size of eQVzz/h, for the isotope's tabulated quadrupole moment Q (Stone, IAEA, INDC(NDS)-0833, 2021).", "Spin–orbit coupling is left out, which can move the gradients at and beside U. In our tests it moved some heavy elements' by next to nothing, and Bi's in Bi₂Se₃ by over half.", "The remaining notes are on the crystal's structure and ground state.", "Where empty 5f levels set the gap, that in r²SCAN can be far narrower than a hybrid functional's, and we haven't tested it against measurement.", "With spin–orbit coupling a gap in r²SCAN is usually too narrow, so it needn't be nearer the real one than the gap without."], "values": {"sites": {"K": {"Vzz_1e21_V_per_m2": 0.0}, "U": {"Vzz_1e21_V_per_m2": 0.0}, "Zr": {"Vzz_1e21_V_per_m2": 0.0}, "O": {"Vzz_1e21_V_per_m2": 1.65, "asymmetry": 0.0, "Vzz_axis": "along ⟨100⟩ (along its bonds to U and Zr)", "isotope": "17O", "quadrupole_coupling_size_MHz": 1.02, "highest_NQR_line_MHz": 0.306}}}, "structure": {"cell": {"a": 8.379}, "sites": [["K", "8c", 0.25, 0.25, 0.25], ["U", "4a", 0, 0, 0], ["Zr", "4b", 0.5, 0.5, 0.5], ["O", "24e", 0.249, 0, 0]], "relaxed_in": "r²SCAN", "starting_structure": "a calculated one from the Alexandria database"}, "ground_state": {"method": "r²SCAN", "program": "dft", "energy_above_hull_meV_per_atom": 0, "magnetic_order": "none"}, "notes_on_the_results": {"notes": ["Among the atoms of O, Vzz lies along 3 different directions.", "By Löwdin's projections, O's p orbital along the axis of Vzz holds 1.56 electrons, and the two across it 1.67 each on average. These counts move charge from anions to cations, so they compare only between sites with like neighbours, and to about 0.03 electron. In our tests an imbalance of under 0.2 electron followed the gradient poorly."]}, "run_times": {"this_property": ["r²SCAN single point with electric field gradients (10 atoms, 7×7×7 k-mesh): 10 s on 4 vCPUs (Intel Xeon).", "r²SCAN single point (10 atoms, 7×7×7 k-mesh): 10 s on 4 vCPUs (Intel Xeon).", "Together these used 80 vCPU-seconds."]}}